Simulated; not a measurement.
{"formula": "KOsTeO6", "space_group": "P312", "property": "Mössbauer parameters", "of": {"nucleus": "189Os"}, "method": {"name": "r²SCAN", "program": "dft", "known_error": "These runs use the DFT code's usual PAW data, as the ground state did."}, "notes": ["The parameters are for atoms at rest. Velocities are for the γ ray of 36.2 keV. The coupling is eQVzz, for the ground level's tabulated quadrupole moment Q of +860 mb (Stone, IAEA, INDC(NDS)-0833, 2021).", "The hyperfine field rests on the calculated magnetic order, leaves out its orbital and dipolar parts, which can be as large, and isn't given as a value. It has hardly been tested at this nucleus, and may be several times off.", "The isomer shift is against a source of ¹⁸⁹Ir, from the density at the nucleus by a straight line that is fitted to the measured shifts of 5 sites. So few sites, none of them in an alloy, make the known error itself unsure, and three of them are complex ions, which we calculated in salts of our own choice. We haven't compared this nucleus's calculated couplings with measured ones.", "Spin–orbit coupling is left out, which can move the gradients at and beside Os and Te. In our tests it moved some heavy elements' by next to nothing, and Bi's in Bi₂Se₃ by over half.", "The gradients are those of the magnetic state, whose order, uneven filling of the orbitals or slight distortion can give a site a gradient or an asymmetry that the structure's symmetry forbids.", "The gradient at Os depends on how its open d shell is filled, which spin–orbit coupling, left out here, can change. In our tests on four salts of Fe with nearly degenerate d orbitals, the splittings were mostly 1.6 to 3 times too large.", "The remaining notes are on the crystal's structure and ground state.", "The magnetic orders were compared without spin–orbit coupling, which is strong on Os, and can change which is lowest.", "r²SCAN can choose the wrong magnetic order, or give one to a crystal that really has none."], "caution": "The crystal's structure or ground state is in some doubt; see the notes after the results.", "values": {"sites": {"Os": {"isomer_shift_mm_per_s": -0.17, "quadrupole_coupling_mm_per_s": 6.3, "Vzz_1e21_V_per_m2": 8.85, "asymmetry": 0.13, "Vzz_axis": "along c", "contact_hyperfine_field_T": null}}}, "structure": {"cell": {"a": 5.223, "c": 5.964}, "sites": [["K", "1a", 0, 0, 0], ["Os", "1d", "1/3", "2/3", 0.5], ["Te", "1f", "2/3", "1/3", 0.5], ["O", "6l", -0.0014, 0.3759, 0.6796]], "relaxed_in": "r²SCAN", "starting_structure": "a calculated one from the Alexandria database"}, "ground_state": {"method": "r²SCAN", "program": "dft", "energy_above_hull_meV_per_atom": 3, "magnetic_order": "antiferromagnetic"}, "notes_on_the_results": {"notes": ["At Os the calculation gives a contact hyperfine field of size 92.0 T.", "By Löwdin's projections in the DFT code, Os's d orbitals hold 5.68 electrons, and dxy + dx²−y² − (dxz + dyz)/2 − dz² is +0.01, with z along the axis of Vzz. These counts move charge from anions to cations, so they compare only between sites with like neighbours, and to about 0.03 electron. A positive imbalance makes Vzz more positive, but uneven p orbitals, which aren't counted, often outweigh it.", "The remaining notes are on the crystal's structure and ground state.", "A non-collinear magnetic order, of which none was calculated, is likely to be lower.", "Without a U, the gap in r²SCAN of a compound with moments on an open d shell can be several times too narrow."]}, "run_times": {"this_property": ["r²SCAN single point with electric field gradients (18 atoms, 147 k-points, spin-polarised): 60 s on 4 vCPUs (Intel Xeon).", "r²SCAN single point (18 atoms, 147 k-points, spin-polarised): 18 s on 16 vCPUs (AMD EPYC).", "Together these used 8.8 vCPU-minutes."]}}